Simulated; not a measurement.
{"fragment": "HiPr-amd", "formula": "C8H18N2", "abbreviations": {"HiPr-amd": "N,N'-diisopropylacetamidine, C8H18N2"}, "face": "NiSi₂(111)", "about": "Part of a network of reactions for the thermal atomic layer deposition of NiSi2 on itself. The slab was cut from the crystal at rev-vdW-DF2's lattice (a = 5.437 Å), and is 10.9 Å thick, with its lowest 50% of atoms held and Si outermost. In rev-vdW-DF2 it had the lowest surface energy of 18 endings of 9 low-index faces that aren't polar, each in its smallest cell, at chemical potentials midway between those of the film's equilibria with its two neighbouring solids. In rev-vdW-DF2's tests of this slab with Cl, CO and an adatom, a finer k-mesh than the energies' moved an energy of adsorption by up to 0.02 eV (2.5%), a wider cell (where the site was the same) by 0.009 eV (1.1%), and more held layers by 0.01 eV (1.2%), where the percentages are of those energies' mean size.", "method": "Plane-wave PAW DFT. rev-vdW-DF2 made the structures and vibrations, from starts that learned potentials proposed, and r²SCAN+rVV10, optB88-vdW and RPBE are single points on those structures. optB88-vdW is close kin to rev-vdW-DF2, so their agreement shows little, and RPBE has no dispersion, so it binds large fragments too weakly. A star marks what is adsorbed. Each fragment is alone in its cell on a clean face, where a film that grows is crowded and rough. Energies are electronic, with no zero-point energy unless they say so. The slab is Ni48Si96, with its lowest 72 atoms held, in a cell of 1.54 nm² by 30 Å, with a dipole correction. Its k-mesh is 2×2 shifted for structures and 2×2 shifted for energies, which are extrapolated from a Gaussian smearing of 0.2 eV. Each energy had a search for lower electronic states. rev-vdW-DF2's also tested for a magnet, and the other methods have spin only where it found one. Free molecules and solids were relaxed in rev-vdW-DF2 too, in cells and meshes of their own, and each method has one cutoff for them and the slab. Atoms count as bonded within 1.22 times the sum of their covalent radii plus 0.1 Å, and hollows of different stacking aren't told apart. Wavenumbers are with the slab held still, so by the reduced mass the stretch of a bond to one of its atoms is too low, by up to about half where that atom is much the lighter.", "search": "The learned potential PET-MAD relaxed 112 starts, which were made by docking it at random sites. It then tried 96 changes to the lowest. Another learned potential relaxed 144 more starts. DFT relaxed 4 of the proposed structures.", "known_errors": ["Against 9 binding energies of H, O and small molecules on Ru, Rh and Ir, derived from measurements, the mean absolute error was 0.33 eV (29% of the mean size) in rev-vdW-DF2, 0.49 (43%) in r²SCAN+rVV10, 0.33 (29%) in optB88-vdW and 0.29 (25%) in RPBE. In rev-vdW-DF2, all of them were too strong. RPBE's error is mostly that of NH₃ and two alkanes, which it binds too weakly or not at all. In rev-vdW-DF2, 7 differences between them of over 0.2 eV (0.61 on average) were 25% off, and 100% had the right sign. So rev-vdW-DF2 missed our pass mark (0.2 eV and 25%, with differences under 50% off and 85% right in sign). Trends between faces are barely tested. No measured case had a halogen, a precursor or a large ligand, or was on Mo or a compound.", "A random 75 early fragments were searched again, about three times as hard and from another seed. In rev-vdW-DF2 that found a state over 0.1 eV lower (3% of a mean formation energy) in 6 of them, by at most 0.8 eV. The larger ones among them had had about 50 to 65 starts on PET-MAD, where later ones have 112."], "first_starts_that_became_something_else_on_PET-MAD": {"CH3CH(CH3)NCCH3* + CH3CH(CH3)NH*": 4}, "adsorption_energy_eV": {"reaction": "HiPr-amd(g) → HiPr-amd*", "rev-vdW-DF2": -1.43, "r²SCAN+rVV10": -1.59, "optB88-vdW": -1.54, "RPBE": 0.07, "range": "1.66 eV, 143% of their mean size (0.16 eV without RPBE)", "signs": "differ, but only by RPBE's"}, "formation_energy_eV": {"reaction": "8 CH4(g) + 2 NH3(g) → HiPr-amd* + 10 H2(g)", "rev-vdW-DF2": 5.27, "r²SCAN+rVV10": 6.01, "optB88-vdW": 5.09, "RPBE": 8.32, "range": "3.23 eV, 52% of their mean size (0.92 eV without RPBE)", "signs": "agree"}, "desorption": {"about": "Whole, by detailed balance with an ideal gas, assuming that every collision sticks with no barrier, on 15 sites a nm². It may react sooner. The adsorbate's atoms vibrate harmonically on a rigid slab, with imaginary modes and those under 50 cm⁻¹ raised to that, which understates the entropy of what is loosely bound.", "°C": [200, 300, 400], "rev-vdW-DF2_zero_point_change_on_adsorbing_eV": 0.07, "free_energy_of_adsorption_at_10_Pa_eV": {"rev-vdW-DF2": [0.12, 0.42, 0.73], "r²SCAN+rVV10": [-0.05, 0.26, 0.56], "optB88-vdW": [0.0, 0.31, 0.61]}, "log10_rate_constant_per_s": {"rev-vdW-DF2": [5.1, 7.5, 9.2], "r²SCAN+rVV10": [3.3, 6.1, 8.0], "optB88-vdW": [3.8, 6.5, 8.3], "range": [1.8, 1.4, 1.2]}, "unbound_at_this_structure_or_too_weakly_bound_for_a_rate_in": ["RPBE"]}, "in_rev-vdW-DF2": {"bonded": "N to 1 Si", "bonds_to_the_slab_Å": {"N6–Si(s)": [1.92]}, "own_bonds_Å": {"C1–C5": 1.51, "C5–N6": 1.34, "N6–C7": 1.5, "C7–C9": 1.53, "C7–C13": 1.53, "C5–N17": 1.33, "N17–C19": 1.47, "C19–C21": 1.52, "C19–C25": 1.53}, "bader_charge_e": -0.11, "bader_charges_e": {"C1": 0.03, "C5": 1.06, "N6": -1.34, "C7": 0.31, "C9": 0.01, "C13": 0.01, "N17": -1.14, "C19": 0.36, "C21": 0.02, "C25": 0.02}, "work_function_eV": {"clean": 4.74, "with_it": 3.35}, "largest_move_of_a_slab_atom_Å": 0.21, "wavenumbers_cm-1": "36 50 61 70 89 101 113 133 153 155 165 196 203 222 241 270 315 327 372 401 423 442 468 498 553 656 673 776 818 864 902 902 909 928 931 993 1012 1021 1102 1110 1114 1146 1154 1167 1274 1298 1309 1336 1349 1351 1357 1370 1373 1410 1419 1422 1426 1428 1431 1440 1443 1448 1452 1456 1462 1568 2894 2936 2938 2944 2949 2965 2972 3002 3006 3009 3010 3015 3017 3020 3021 3024 3132 3170", "poses_and_their_eV_above_it_on_the_structures_mesh": [["N to 1 Si", 0.0], ["N to 1 Si", 0.05]], "structure_Å": "C1 0.00 0.00 4.53; H2 -0.46 -0.95 4.75; H3 -0.60 0.79 5.00; H4 0.99 0.02 5.00; C5 0.15 0.26 3.06; N6 -0.24 -0.61 2.12; C7 -0.88 -1.91 2.49; H8 -1.11 -2.36 1.51; C9 0.07 -2.90 3.17; H10 0.29 -2.66 4.22; H11 1.03 -2.94 2.62; H12 -0.37 -3.90 3.14; C13 -2.25 -1.77 3.18; H14 -2.84 -0.97 2.71; H15 -2.18 -1.57 4.26; H16 -2.80 -2.72 3.06; N17 0.72 1.41 2.73; H18 0.84 1.62 1.72; C19 1.04 2.52 3.65; H20 1.30 2.08 4.62; C21 2.25 3.28 3.13; H22 2.05 3.73 2.15; H23 3.13 2.62 3.03; H24 2.50 4.10 3.82; C25 -0.17 3.45 3.82; H26 -1.07 2.90 4.16; H27 -0.42 3.93 2.87; H28 0.05 4.23 4.56; Si(s) -0.13 -0.45 0.20"}, "run_times": ["a search for a fragment's poses with the learned potential PET-MAD (172 atoms): 2,662 s on 16 vCPUs (Intel Xeon).", "relaxations with a learned potential, and not DFT (172 atoms): 50 s on one shared H100.", "rev-vdW-DF2 relaxation of a slab, 5 runs (144 to 172 atoms): 56 to 801 s each on 16 vCPUs (AMD EPYC).", "rev-vdW-DF2 single point on a slab, with a search for lower electronic states, 3 runs (144 to 172 atoms): 43 to 505 s each on 16 vCPUs (AMD EPYC).", "r²SCAN+rVV10 single point on a slab, with a search for lower electronic states, 2 runs (144 to 172 atoms): 229 to 306 s each on 16 vCPUs (AMD EPYC).", "optB88-vdW single point on a slab, with a search for lower electronic states, 2 runs (144 to 172 atoms): 49 to 53 s each on 16 vCPUs (AMD EPYC).", "RPBE single point on a slab, with a search for lower electronic states, 2 runs (144 to 172 atoms): 35 to 54 s each on 16 vCPUs (AMD EPYC).", "rev-vdW-DF2 force constants of an adsorbate by finite differences in the DFT code, 5 runs (172 atoms): 1,246 to 3,061 s each on 16 vCPUs (AMD EPYC, Intel Xeon)."]}